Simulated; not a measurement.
{"subject": "Segregation of Cu in place of Al to the metastable form of the coincidence interface of RuAl(110) with O-terminated α-quartz SiO2(0001)", "series": ["Guests in place of Al at the metastable form of the coincidence interface of RuAl(110) with O-terminated α-quartz SiO2(0001), in which the guest changes", "Cu in place of Al at the interfaces of RuAl (CsCl type), in which the other material or the faces that meet changes"], "method": "Plane-wave PAW r²SCAN, at a cutoff of 540 eV, with no spin–orbit coupling, zero-point energy or entropy. The periodic cell has 234 sites and one guest for every 1.26 nm² of the interface, 8.4 Å from its images. Its size is fixed, and its second interface, whose atoms are held, is 13.8 Å away across the RuAl. The learned potential PET-MAD proposed forms at the interface from 73 starts. r²SCAN relaxed 8 of those forms, mostly the likeliest to be lowest. The perfect crystal, in a cell of 128 sites, was searched likewise. Throughout, the perfect crystal included, the guest replaces one Al atom. It may prefer another sort of site, which isn't compared here. A guest beside a vacancy wasn't tried, and a large one may lie lower there. Nor was it tried on the sites of the SiO2 or inside that, where it may lie lower. Relaxations ran to 0.015 eV/Å, looser than the program's default, on 3 k-points with a Gaussian smearing of 0.25 eV. Each energy is a single point on 19 k-points, at a smearing of 0.15 eV, with a search for lower electronic states, extrapolated to no smearing. In those the program solves a few k-points and interpolates to the rest, which isn't its default, and the search's trials take a coarser mesh. The other cells' meshes are about as dense. The other methods are such single points on r²SCAN's lowest structures, scaled to their own volume of RuAl: PBEsol (510 eV, lengths × 0.9975) and RPBE (510 eV, lengths × 1.0131). Neighbours are an element's atoms up to 1.25 times as far as its nearest. A Bader charge is left out where the program warned that the basins are ill-defined. A segregation energy is a form's energy less that of the guest's lowest form in the perfect crystal, so a negative one means that the interface binds it. Whether the guest would dissolve or precipitate isn't tested.", "known_errors": "In our tests on 6 cases at interfaces, twice the area moved the lowest segregation energy by 0.04 eV on average (8% of the mean size, and at most 0.11 eV), and the change in the work of separation by 0.07 eV on average (8% of the mean size, and at most 0.18 eV). Harder searches on other potentials found a form over 0.05 eV lower, in the bulk or at the interface, in none of 20 random cases, and on the faces in 4 of 20. None of those tests had a compound wire or SiO2. ", "lab_check": "Too few measurements could be compared to pass or fail our segregation energies at interfaces. Against the only one, a loosely measured enthalpy at Al's interface with Al₂O₃, r²SCAN bound the guest too weakly, by 57% of the measured size.", "clean_interface": {"method": "r²SCAN", "surface_cells_of_wire_and_partner": [10, 6], "angle_between_their_shortest_lattice_vectors_deg": 0.0, "wire_strain_percent": 0, "partner_principal_strains_percent": [1.1, -1.0], "wire_thickness_A": 13.8, "partner_thickness_A": 10.8, "wire_atoms_in_a_full_layer": 20, "wire_atoms_added_at_the_interface": 12, "wires_outer_layers": [{"atoms": 12, "spacing_from_the_partners_first_layer_A": 1.1}], "pairs_across_the_interface": {"Al-O": {"shortest_A": 1.73, "within_2.24_A": {"pairs_per_nm2": 11.9, "mean_A": 1.87}}, "Al-Si": {"shortest_A": 2.62, "within_2.78_A": {"pairs_per_nm2": 0.8, "mean_A": 2.62}}, "Ru-O": {"shortest_A": 2.02, "within_2.54_A": {"pairs_per_nm2": 5.6, "mean_A": 2.19}}, "Ru-Si": {"shortest_A": 2.67, "within_3.08_A": {"pairs_per_nm2": 1.6, "mean_A": 2.83}}}, "work_of_separation_J_m2": 5.75, "parted_face": "The faces keep the interface's own arrangement or number of atoms, so they aren't both perfect.", "work_of_adhesion_against_a_perfect_face_J_m2": 5.1, "work_of_parting_one_layer_within_the_wire_J_m2": 2.83, "bonds_that_the_partners_bare_face_formed_A": {"O-O": [1.45, 1.61, 1.61, 1.62, 1.62]}, "partner": "Every layer of it has distorted, by 0.16 to 1.11 Å.", "doubts": ["Some of these results are doubtful; see the notes after them."], "found_by": "learned potentials' searches over translations and the number of the wire's formula units, with the lowest forms relaxed in r²SCAN. The orientation and termination were chosen, and the interface was kept sharp.", "antisites": "The clean interface already has Ru on sites of the crystal's Al (0.5 to 2.6 Å from the plane). Sites here are named by their atoms in the clean cell. So a guest or vacancy in such an atom's place is really on the other sublattice, and its binding includes that antisite's removal, while the other element in its place restores the crystal's order.", "notes_on_the_results": {"doubts": ["It has an electronic state 0.21 eV a cell below the one in which it was relaxed."]}}, "doubts": ["Some of these results are doubtful; see the notes after them."], "in_the_perfect_crystal": [{"form": "in place of Al", "r²SCAN": {"site_without_the_guest": {"neighbours": "8 Ru at a mean 2.58 Å and 6 Al at a mean 2.98 Å", "Voronoi_volume_A3": 13.3}, "guest_to_neighbours_A": {"Ru": [2.56, 2.56, 2.56, 2.56, 2.56, 2.56, 2.56, 2.56], "Al": [2.99, 2.99, 2.99, 2.99, 2.99, 2.99]}, "guest_Voronoi_volume_A3": 13.0, "largest_move_of_the_host_A": 0.02, "guest_Bader_charge_e": 0.07, "guest_Hirshfeld_moment_muB": 0.0}, "PBEsol": {"guest_Hirshfeld_moment_muB": 0.0}, "RPBE": {"guest_Hirshfeld_moment_muB": 0.0}}], "at_the_interface": [{"form": "in place of Al, 0.5 Å from the plane", "such_places_per_nm2": 0.79, "r²SCAN": {"site_without_the_guest": {"neighbours": "2 O at a mean 1.88 Å and 2 Ru at a mean 2.67 Å", "Voronoi_volume_A3": 15.5}, "guest_to_neighbours_A": {"O": [2.01, 2.44], "Al": [2.48, 2.73, 3.04], "Ru": [2.5, 2.68]}, "guest_Voronoi_volume_A3": 16.7, "largest_move_of_the_host_A": 0.26, "guest_Hirshfeld_moment_muB": 0.0, "segregation_energy_eV": -0.76}, "PBEsol": {"guest_Hirshfeld_moment_muB": 0.0}, "RPBE": {"guest_Hirshfeld_moment_muB": 0.0}}, {"form": "in place of Al, 2.8 Å from the plane", "such_places_per_nm2": 0.79, "r²SCAN": {"site_without_the_guest": {"neighbours": "6 Ru at a mean 2.55 Å, 6 Al at a mean 2.87 Å and 1 O at a mean 3.21 Å", "Voronoi_volume_A3": 13.9}, "guest_to_neighbours_A": {"Al": [2.43, 2.62, 2.86, 2.87, 3.02], "Ru": [2.57, 2.58, 2.58, 2.59, 2.59, 2.64], "O": [3.05]}, "guest_Voronoi_volume_A3": 13.7, "largest_move_of_the_host_A": 0.13, "guest_Bader_charge_e": -0.31, "guest_Hirshfeld_moment_muB": 0.01, "segregation_energy_eV": -0.45}}, {"form": "in place of Al, 0.5 Å from the plane", "such_places_per_nm2": 0.79, "r²SCAN": {"site_without_the_guest": {"neighbours": "2 O at a mean 1.92 Å and 4 Ru at a mean 2.85 Å", "Voronoi_volume_A3": 14.7}, "guest_to_neighbours_A": {"O": [2.22, 2.41], "Ru": [2.54, 2.68, 2.88, 2.96], "Al": [2.62, 2.74, 3.21]}, "guest_Voronoi_volume_A3": 16.4, "largest_move_of_the_host_A": 0.38, "guest_Bader_charge_e": 0.22, "guest_Hirshfeld_moment_muB": 0.0, "segregation_energy_eV": -0.38}}, {"form": "in place of Al, 2.8 Å from the plane", "such_places_per_nm2": 0.79, "r²SCAN": {"site_without_the_guest": {"neighbours": "6 Ru at a mean 2.56 Å, 6 Al at a mean 2.93 Å and 1 O at a mean 3.29 Å", "Voronoi_volume_A3": 14.6}, "guest_to_neighbours_A": {"Ru": [2.55, 2.57, 2.59, 2.6, 2.62, 2.64], "Al": [2.56, 2.77, 2.86, 2.99, 3.02, 3.13], "O": [3.12]}, "guest_Voronoi_volume_A3": 14.4, "largest_move_of_the_host_A": 0.12, "guest_Bader_charge_e": -0.16, "guest_Hirshfeld_moment_muB": 0.02, "segregation_energy_eV": -0.38}}, {"form": "in place of Al, 2.6 Å from the plane", "such_places_per_nm2": 0.79, "r²SCAN": {"site_without_the_guest": {"neighbours": "9 Ru at a mean 2.67 Å and 4 Al at a mean 3.01 Å", "Voronoi_volume_A3": 14.8}, "guest_to_neighbours_A": {"Ru": [2.53, 2.55, 2.56, 2.57, 2.63, 2.63, 2.7, 2.75, 3.01], "Al": [2.86, 3.01, 3.1, 3.21], "O": [3.45, 3.71]}, "guest_Voronoi_volume_A3": 14.7, "largest_move_of_the_host_A": 0.16, "guest_Bader_charge_e": 0.1, "guest_Hirshfeld_moment_muB": 0.03, "segregation_energy_eV": -0.24}}, {"form": "in place of Al, 2.7 Å from the plane", "such_places_per_nm2": 0.79, "r²SCAN": {"site_without_the_guest": {"neighbours": "7 Ru at a mean 2.61 Å, 5 Al at a mean 2.96 Å and 1 O at a mean 3.22 Å", "Voronoi_volume_A3": 15.1}, "guest_to_neighbours_A": {"Ru": [2.54, 2.57, 2.57, 2.58, 2.59, 2.69, 2.78], "Al": [2.73, 2.88, 2.89, 3.05, 3.23], "O": [3.08]}, "guest_Voronoi_volume_A3": 15.1, "largest_move_of_the_host_A": 0.06, "guest_Bader_charge_e": 0.01, "guest_Hirshfeld_moment_muB": 0.0, "segregation_energy_eV": -0.22}}, {"form": "in place of Al, 2.6 Å from the plane (the roomiest site)", "such_places_per_nm2": 0.79, "r²SCAN": {"site_without_the_guest": {"neighbours": "6 Ru at a mean 2.59 Å and 5 Al at a mean 2.98 Å", "Voronoi_volume_A3": 17.2}, "guest_to_neighbours_A": {"Ru": [2.59, 2.61, 2.61, 2.62, 2.63, 2.67], "Al": [2.84, 2.86, 2.99, 2.99, 3.24], "O": [3.46, 3.8]}, "guest_Voronoi_volume_A3": 17.4, "largest_move_of_the_host_A": 0.07, "guest_Bader_charge_e": 0.04, "guest_Hirshfeld_moment_muB": 0.0, "segregation_energy_eV": -0.04}}, {"form": "in place of Al, 3.0 Å from the plane (the tightest site)", "such_places_per_nm2": 0.79, "r²SCAN": {"site_without_the_guest": {"neighbours": "8 Ru at a mean 2.52 Å and 4 Al at a mean 2.95 Å", "Voronoi_volume_A3": 12.6}, "guest_to_neighbours_A": {"Ru": [2.34, 2.4, 2.44, 2.52, 2.54, 2.58, 2.62, 2.65], "Al": [2.78, 2.8, 3.12, 3.12]}, "guest_Voronoi_volume_A3": 12.5, "largest_move_of_the_host_A": 0.17, "guest_Bader_charge_e": -0.02, "guest_Hirshfeld_moment_muB": 0.08, "segregation_energy_eV": 0.05}}], "lowest_form": {"segregation_energy_eV": {"r²SCAN": -0.76, "PBEsol": -0.5, "RPBE": -0.85}, "agreement": "The methods agree on the sign. In r²SCAN, PBEsol and RPBE the interface binds the guest. They span 0.35 eV, or 41% of the largest."}, "cohesion": {"method": "The cell is parted between its two materials by 13 Å of vacuum, with a dipole correction, and relaxed. The change in the work of separation is the guest's energy on the faces less that in its lowest form at the interface (Rice and Wang's measure), so a positive one strengthens it and a negative one embrittles it. This is ideal brittle parting, with no plasticity, and it matters only as far as the guest gathers there. r²SCAN relaxed 8 of the potential's forms on the faces. The two materials stay joined at the cell's second interface.", "lab_check": "This sort missed its lab check, of the sign of a guest's effect on adhesion. With the guest in the lowest form that counted on either face, r²SCAN (in some cases r²SCAN+rVV10) had the right sign in 12 of 13 cases where it lowers a measured adhesion, and in 6 of 11 where it raises one (3 of 11 before we found values on oxides' faces unsound, and stopped counting them). With the guest kept on the wire's face those were 9 of 13 and 9 of 11. Most of the measurements are loose, and a bare face can be far more reactive than a real one.", "doubts": ["The bare oxygen-rich face is far more reactive than a real one, and the lowest way of pairing its oxygens wasn't searched for.", "Some of these results are doubtful; see the notes after them."], "with_the_guest_on_the_face_of_the_wire": {"form": "in the outermost plane of the face of RuAl, with one Al site left empty 2.7 Å away", "r²SCAN": {"site_without_the_guest": {"neighbours": "2 Ru at a mean 2.38 Å and 3 Al at a mean 2.93 Å"}, "guest_off_that_site_A": 2.7, "guest_to_neighbours_A": {"Al": [2.45, 2.47, 2.49, 2.56, 2.59], "Ru": [2.8, 2.81, 2.92]}, "largest_move_of_the_host_A": 0.27, "guest_Bader_charge_e": -0.82, "guest_Hirshfeld_moment_muB": 0.01, "change_in_work_function_eV": 0.04, "segregation_energy_eV": -1.68}, "PBEsol": {"guest_Hirshfeld_moment_muB": 0.0}, "RPBE": {"guest_Hirshfeld_moment_muB": 0.01}, "change_in_work_of_separation_eV_per_guest": {"r²SCAN": -0.92, "PBEsol": -1.04, "RPBE": -0.83}, "at_this_coverage": {"r²SCAN": {"J_m2": -0.12, "percent_of_the_clean_work": -2.0}}, "agreement": "The methods agree on the sign. In r²SCAN, PBEsol and RPBE it lowers the work of this parting, which may not be the easiest. They span 0.21 eV, or 20% of the largest."}, "with_the_guest_on_the_face_of_the_other_material": "No value is given. That parting may be the easier one.", "notes_on_the_results": {"doubts": ["In r²SCAN, PBEsol and RPBE, on the faces, the cell without the guest is magnetic, and the guest can change its moments.", "The clean RuAl parts more easily within itself, so this isn't where the joint would break, and its own atoms may also gain by staying on the other face.", "So its faces are metastable, and the value of a guest that disturbs them is unsure by up to about 2.1 eV."]}}, "structure": {"about": "The lowest form at the interface, relaxed in r²SCAN, in Å, from the guest outwards. The interface is normal to z.", "cell": [[0.0, 8.436, 0.0], [-14.914, 0.0, 0.0], [-0.378, -0.368, 24.604]], "atoms": "Cu 0.00 0.00 0.00; O -0.73 1.56 1.04; O 1.91 -0.30 1.49; Al -0.24 1.26 -2.12; Ru 1.12 -1.02 -1.99; Ru -1.59 -0.94 -1.94; Al 2.34 -1.40 0.17; Si -1.86 1.05 2.11; Al -0.35 3.02 0.06; O -2.92 0.12 1.36; Al -3.06 -1.06 0.11; O -0.04 -2.06 2.72; Al 2.65 1.06 -1.97; O -1.09 0.27 3.31; Si 2.58 0.90 2.33; Al -0.26 -3.18 -2.01; O 2.04 -3.04 1.07; O 3.00 2.08 1.28; Al -3.27 1.09 -1.98; Ru 1.35 3.26 -1.87; Si 0.76 -3.34 2.12; Si -0.47 -1.07 3.92; O 1.61 1.68 3.37; Ru -1.88 3.27 -2.01; Al -0.25 -0.94 -4.21; O -3.39 -2.53 1.08; O -0.28 4.18 1.34; Ru 1.26 1.16 -4.12; O -2.66 2.29 2.78; Ru 4.42 1.09 0.01; Al 2.72 -3.03 -2.14; Ru -1.76 1.17 -4.12; Ru 4.20 -0.94 -1.86; Al 2.95 3.73 0.45; Al -3.17 -2.96 -2.09; O 0.85 -0.71 4.77; O 3.83 0.29 3.22; Al 2.73 -0.95 -4.14; Ru -4.74 -0.97 -1.90; Al -0.24 3.27 -4.09; Al -3.19 -0.94 -4.10; Ru 1.23 -3.06 -4.15; Ru -1.71 -3.05 -4.15; O -1.54 -1.71 4.96; O 1.47 -4.10 3.36; Si 1.89 3.04 4.20; Ru 4.12 3.21 -1.97; O 4.22 -2.32 3.11; Si -4.22 -3.18 2.31; Ru 5.76 -0.88 0.08; Si -2.87 3.25 4.05; Ru 4.24 1.18 -4.04; Al 2.71 3.27 -4.21; Al -5.23 2.90 0.26; O -5.70 1.45 1.12; Si 4.29 -1.02 4.06; Ru -4.57 3.33 -2.04; Ru -5.29 -2.90 -0.15; O -3.30 -3.73 3.50; O -1.49 3.43 4.85; O 4.47 4.13 1.38; Al -6.24 -0.18 -0.01; Al -3.21 3.29 -4.26; Al 5.89 1.14 -1.99; Al -0.25 1.16 -6.21; Si 1.84 -1.17 5.94; Ru -4.69 1.16 -4.11; O 1.03 2.94 5.55; O -5.25 -2.09 2.95; O -4.04 -0.81 4.90; O 3.33 -1.32 5.33; Ru 1.26 -0.94 -6.27; Ru -1.74 -0.93 -6.27; O 3.44 3.18 4.60; Ru 5.74 3.21 -0.16; Si 5.26 -3.29 2.35; Si -2.87 -1.42 5.82; Ru -6.20 1.29 -2.04; Ru 4.23 -3.07 -4.12; Al 5.58 -3.07 -2.02; O -5.07 4.06 1.60; Si -0.50 2.99 6.04; O 6.20 -2.36 1.40; O -0.90 1.53 6.57; Al 2.77 1.17 -6.21; Si -5.44 -1.02 4.14; O -5.92 0.41 3.56; Al -0.24 -3.04 -6.26; O -4.03 2.66 5.03; Ru -4.66 -3.03 -4.22; Al 5.70 -0.94 -4.14; Al -3.21 1.18 -6.28; Ru 1.24 3.27 -6.26; O 1.32 -2.57 6.58; Si -6.76 0.96 2.29; Al -6.19 -3.05 -2.34; Ru -1.71 3.28 -6.27; O 1.88 -0.07 7.13; O 5.81 -0.84 4.61; Al 2.74 -3.05 -6.25; O -2.61 -0.38 7.03; Al -6.18 -0.95 -4.17; O -7.39 -0.22 1.39; Ru 7.19 -0.98 -2.02; Ru 4.24 -0.95 -6.24; Al -3.20 -3.04 -6.28; Al 5.72 3.27 -4.16; O -3.34 -2.82 6.49; O 3.92 1.53 6.62; Si 4.45 2.83 5.82; Ru -4.70 -0.92 -6.24; O 7.10 2.06 2.79; Ru 7.32 -3.07 -0.13; Si -1.85 0.88 7.68; Al -6.15 3.29 -4.23; O 6.24 -4.01 3.42; O 5.90 2.51 5.17; Ru 4.24 3.28 -6.27; Ru 7.29 3.31 -1.99; O -0.55 4.07 7.24; Si 2.92 0.98 7.77; Ru 7.24 1.16 -4.11; Si 0.44 -3.21 7.77; Al -0.24 -0.94 -8.38; Si -5.45 2.85 5.78; Ru 1.25 1.17 -8.31; O -6.59 -1.55 5.14; Al 5.70 1.17 -6.24; Ru -4.70 3.28 -6.31; Si 6.89 3.09 4.04; Ru -1.73 1.17 -8.36; O -0.50 -2.10 8.47; O -6.57 3.34 4.71; Ru 7.17 -3.06 -4.16; Al -6.19 1.17 -6.23; Al 2.78 -0.94 -8.36; O -5.87 1.46 6.50; O 2.06 2.18 8.42; O -2.87 1.98 8.25; Ru 1.26 -3.04 -8.36; Al -0.24 3.29 -8.38; O -0.95 0.41 8.95; Al 5.72 -3.05 -6.26; Al -3.25 -0.92 -8.37; Si 6.86 -1.27 5.76; Ru -1.74 -3.04 -8.37; O 4.50 4.07 6.86; Al -6.22 -3.04 -6.29; Si -4.36 -3.37 7.61; Al 2.74 3.29 -8.38; Ru 4.24 1.18 -8.34; O 6.43 -2.65 6.49; Al -3.19 3.28 -8.42; Ru 7.21 -0.92 -6.25; O -5.34 3.99 6.92; O 4.56 -2.08 8.22; Ru -4.74 1.19 -8.37; Si -0.63 -1.01 9.62; O 3.75 0.29 8.95; O 6.93 -0.07 6.84; O 1.44 -3.77 8.91; Ru 4.26 -3.05 -8.38; Si 5.44 -3.28 7.60; O -5.23 -2.17 8.23; Ru -4.70 -3.05 -8.37; Ru 7.21 3.26 -6.25; Al 5.70 -0.92 -8.39; Si 1.94 3.29 9.56; Si -6.94 0.90 7.59; O -3.54 -4.02 8.82; Si -3.03 3.03 9.47; Al -0.18 1.15 -10.39; Al -6.18 -0.95 -8.39; Si 4.32 -1.12 9.50; Ru 1.31 -0.96 -10.48; Al 5.75 3.28 -8.39; Ru -1.78 -0.91 -10.49; O 0.65 -0.94 10.63; Al 2.65 1.23 -10.36; O -6.26 0.10 8.80; Al -0.30 -3.00 -10.40; Al -6.24 3.31 -8.39; O -1.79 -1.40 10.74; Al -3.29 1.20 -10.43; O -1.70 3.39 10.33; Si -5.55 -1.19 9.46; O 3.23 -1.85 10.46; Ru 7.25 1.16 -8.34; Ru 1.22 3.34 -10.54; O 7.21 2.16 8.23; O 0.89 2.82 10.76; Ru -1.68 3.24 -10.57; O -4.28 -0.64 10.32; Al 2.81 -3.04 -10.42; Al -3.20 -3.05 -10.48; Ru 7.20 -3.03 -8.38; Ru 4.22 -0.85 -10.63; O 6.24 -3.97 8.81; O 3.25 3.44 10.50; O -4.09 2.44 10.55; Ru -4.68 -0.95 -10.58; Ru 4.25 3.26 -10.51; O 5.63 -0.84 10.42; Al 5.83 1.21 -10.37; Ru -4.74 3.30 -10.50; Si 6.83 3.11 9.48; Al 2.18 -1.31 11.82; Al -0.69 2.85 11.76; O 5.78 2.34 10.46; Ru 0.86 0.83 12.13; Al -6.21 1.18 -10.52; Al -0.57 -1.34 12.23; Al 5.73 -3.05 -10.53; Al -3.51 -1.39 11.80; Ru -2.08 0.79 12.22; Al -6.22 -3.03 -10.43; O -6.45 -1.96 10.61; Al 2.45 2.79 12.11; Ru -2.03 -3.43 12.03; Ru 0.84 -3.51 12.23; Ru 7.21 -0.94 -10.50; Ru -4.89 0.80 11.94; Ru 3.72 -3.39 12.01; O -6.88 3.54 10.49; Ru 4.23 1.04 -12.29; Al -3.67 3.08 12.19; Ru 7.23 3.29 -10.55; Al 5.48 -1.57 12.07; Al 5.33 3.10 12.05; Ru -5.17 -3.32 12.10; Ru 6.53 0.82 11.92; Al -6.64 -1.01 12.14; Al -6.57 2.66 12.06; Ru 7.09 -3.46 11.98"}, "notes_on_the_results": {"doubts": ["The clean interface is only metastable. ", "In r²SCAN, at the interface, the final single point has forces of up to 0.35 eV/Å, so the form may lie somewhat lower.", "In r²SCAN and RPBE, at the interface, the cell without the guest is magnetic, which may be an artefact."]}, "run_times": ["relaxations with the learned potential PET-MAD, which propose the guest's sites, 3 runs (128 to 234 atoms): 74 to 1,258 s each on 16 vCPUs (AMD EPYC).", "r²SCAN relaxation, 2 runs (128 atoms): 150 to 159 s each on 8 vCPUs (AMD EPYC).", "r²SCAN single point, with a search for lower electronic states, in the DFT code, 3 runs (128 to 234 atoms): 33 to 395 s each on one H100.", "r²SCAN single point, with a search for lower electronic states, in the DFT code (128 atoms): 454 s on 16 vCPUs (Intel Xeon).", "PBEsol stresses of the perfect crystal, for its lattice, in the DFT code (2 atoms): 5 s on 16 vCPUs (AMD EPYC).", "PBEsol single point, with a search for lower electronic states, in the DFT code (128 atoms): 189 s on 16 vCPUs (AMD EPYC).", "PBEsol single point, with a search for lower electronic states, in the DFT code, 3 runs (128 to 234 atoms): 25 to 109 s each on one H200.", "RPBE stresses of the perfect crystal, for its lattice, in the DFT code (2 atoms): 5 s on 16 vCPUs (AMD EPYC).", "RPBE single point, with a search for lower electronic states, in the DFT code (128 atoms): 240 s on 16 vCPUs (AMD EPYC).", "RPBE single point, with a search for lower electronic states, in the DFT code, 3 runs (128 to 234 atoms): 24 to 135 s each on one H200.", "r²SCAN relaxation, 10 runs (234 atoms): 415 to 1,089 s each on 16 vCPUs (AMD EPYC, Intel Xeon).", "r²SCAN single point, with a search for lower electronic states, in the DFT code, 2 runs (234 atoms): 211 to 313 s each on one H200.", "r²SCAN single point, with a search for lower electronic states, in the DFT code, 8 runs (234 atoms): 1,340 to 2,810 s each on 32 vCPUs (AMD EPYC, Intel Xeon).", "PBEsol single point, with a search for lower electronic states, in the DFT code, 3 runs (234 atoms): 60 to 138 s each on one H100.", "RPBE single point, with a search for lower electronic states, in the DFT code, 3 runs (234 atoms): 86 to 165 s each on one H100.", "r²SCAN relaxation (234 atoms): 61 s on one H200.", "r²SCAN relaxation, 9 runs (234 atoms): 54 to 68 s each on one H100."]}